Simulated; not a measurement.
{"formula": "Zr6MnP2", "space_group": "P-62m", "property": "electric field gradients and quadrupole couplings", "method": {"name": "r²SCAN", "program": "dft", "known_error": "In our tests on 74 crystals, none a known magnet or with a U, 83 quadrupole couplings lay typically 10% from the measured ones, but small ones can be far off, and in four salts with nearly degenerate d orbitals Fe's Mössbauer splittings were mostly 1.6 to 3 times too large."}, "notes": ["The gradients are for atoms at rest. Vzz is the tensor's principal value of largest size. A coupling is the size of eQVzz/h, for the isotope's tabulated quadrupole moment Q (Stone, IAEA, INDC(NDS)-0833, 2021). A site's number counts its element's sites in the structure's order.", "The remaining notes are on the crystal's structure and ground state.", "r²SCAN can give a metal moments that are too large, or that the real one lacks, and can choose the wrong order."], "caution": "Some of these results are doubtful; see the notes after them.", "structure": {"cell": {"a": 7.323, "c": 3.688}, "sites": [["Zr", "3f", 0.418, 0, 0], ["Zr", "3g", 0.7467, 0, 0.5], ["Mn", "1a", 0, 0, 0], ["P", "2d", "1/3", "2/3", 0.5]], "relaxed_in": "r²SCAN", "starting_structure": "a calculated one from the Open Quantum Materials Database"}, "values": {"sites": {"Zr1": {"Vzz_1e21_V_per_m2": -6.07, "asymmetry": 0.03, "isotope": "91Zr", "quadrupole_coupling_size_MHz": 25.8, "highest_NQR_line_MHz": 7.74}, "Zr2": {"Vzz_1e21_V_per_m2": 1.48, "asymmetry": 0.31, "isotope": "91Zr", "quadrupole_coupling_size_MHz": 6.31, "highest_NQR_line_MHz": 1.86}, "Mn": {"Vzz_1e21_V_per_m2": 2.49, "asymmetry": 0.02, "Vzz_axis": "along c", "isotope": "55Mn", "quadrupole_coupling_size_MHz": 19.9, "highest_NQR_line_MHz": 5.96}, "P": {"Vzz_1e21_V_per_m2": 0.3, "asymmetry": 0.07}}}, "ground_state": {"method": "r²SCAN", "program": "dft", "energy_above_hull_meV_per_atom": 92, "magnetic_order": "antiferromagnetic"}, "notes_on_the_results": {"notes": ["By Löwdin's projections, Mn's d orbitals hold 5.77 electrons, and dxy + dx²−y² − (dxz + dyz)/2 − dz² is −0.07, with z along the axis of Vzz. These counts move charge from anions to cations, so they compare only between sites with like neighbours, and to about 0.03 electron. A positive imbalance makes Vzz more positive, but uneven p orbitals, which aren't counted, often outweigh it.", "At Zr1, Zr2 and P, a coarser mesh of k-points may change the gradient by up to a quarter, or by 0.04 × 10²¹ V/m² where it is small.", "The gradients are those of the magnetic state, whose order, uneven filling of the orbitals or slight distortion can give a site a gradient or an asymmetry that the structure's symmetry forbids. Where it makes a site's atoms differ, the largest is given. Vzz runs from +1.28 to +1.48 at Zr2. An NQR line leaves out the hyperfine field of that order, which would split it."]}, "run_times": {"this_property": ["r²SCAN single point with electric field gradients, 2 runs (18 atoms, spin-polarised): 65 s (264 k-points) and 97 s (560 k-points) on 16 vCPUs (AMD EPYC).", "r²SCAN single point (18 atoms, 264 k-points, spin-polarised): 62 s on 16 vCPUs (AMD EPYC).", "Together these used 60 vCPU-minutes."]}}